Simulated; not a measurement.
{"formula": "BaCa(SO4)2", "space_group": "P-3m1", "property": "band gap", "method": {"name": "HSE06, without phonons or spin–orbit coupling, but for the values that name the coupling", "program": "dft"}, "values": {"band_gap_eV": 7.19, "gap_type": "direct", "valence_top_at": "Γ", "conduction_bottom_at": "Γ", "least_direct_gap_eV": 7.19, "band_gap_with_spin_orbit_eV": 7.2}, "structure": {"cell": {"a": 5.333, "c": 7.754}, "sites": [["Ba", "1a", 0, 0, 0], ["Ca", "1b", 0, 0, 0.5], ["S", "2d", "1/3", "2/3", 0.2331], ["O", "2d", "1/3", "2/3", 0.0427], ["O", "6i", 0.1823, 0.8177, 0.2961]], "relaxed_in": "r²SCAN", "starting_structure": "a calculated one from the Alexandria database"}, "ground_state": {"method": "r²SCAN", "program": "dft", "energy_above_hull_meV_per_atom": 37, "band_gap_eV": 6.0, "magnetic_order": "none"}, "notes_on_the_results": {"notes": ["The gap with spin–orbit coupling is HSE06's, plus the 0.01 eV that the coupling adds to the gap in r²SCAN on this structure."], "on_the_method": {"known_error": "In our tests on 19 crystals other than halides to which it gave over 6 eV, HSE06 missed the measured gap, mostly an edge of absorption, by 0.65 eV on average, and was usually too narrow."}}, "run_times": {"this_property": ["HSE06 single point with band energies (12 atoms, 36 k-points, bands at 3 k-points): 12 s on 16 vCPUs (AMD EPYC).", "r²SCAN+SOC single point with band energies (12 atoms, 75 k-points, with a search for the band edges over many further k-points): 8 s on 16 vCPUs (AMD EPYC).", "Together these used 5.3 vCPU-minutes.", "Of these, the runs added for a study of the band edges with spin–orbit coupling (methods run: r²SCAN+SOC) used 2.1 vCPU-minutes.", "A calculation may also rest on runs that weren't added for it."]}}